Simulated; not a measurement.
{"what": "The passage of one Sr atom through monolayer 1T-SnS₂ with one S vacancy in the upper face.", "series": ["Metals through monolayer 1T-SnS₂ with one S vacancy in the upper face (the metal changes)", "Sr through openings in monolayer 1T-SnS₂ (the opening changes)", "Sr through sheets with one chalcogen vacancy in the upper face (the sheet changes)"], "method": "Plane-wave PAW DFT in our DFT code, with a smooth cutoff about 330 eV, Gaussian smearing of 0.01 eV, a dipole correction and a search for lower electronic states at each minimum and top. Structures, and every value that names no other method, are from r²SCAN+rVV10 on Γ alone, at its own lattice constant. The values of HSE06+rVV10, rev-vdW-DF2, RPBE are single points at those structures, and not their own minima or saddles. HSE06's rVV10 has our DFT code's own fitted damping. RPBE has no dispersion. Each value under energies includes the change that r²SCAN+rVV10 gave on a Γ-centred 3×3 k-mesh. The periodic cell is neutral, with one guest, and the sheet free-standing, with no substrate, metal film or field. Energies are static, with no zero-point or thermal terms, and with collinear spin and no spin–orbit coupling.", "search": "The learned potential PET-MAD-S 1.6 proposed the structures: it dropped the atom on up to ten spots of each face (or of one, where they're alike) and put it at 16 random places in the sheet, all within 2.7 Å of the defect's middle, and relaxed 15 ways through, of which 3 had their minima relaxed in DFT. The minima and tops given here were then relaxed in r²SCAN+rVV10, with every atom free and the cell fixed, the tops by a climbing elastic band. The atom was also dropped into the widest channel in r²SCAN+rVV10 itself. The path is the lowest over all those hops, which may be joined through copies by symmetry. Hops that looked far lower than the highest weren't climbed. No path was tried on which the atom stays behind in place of one of the sheet's, so a lower route may exist. The landings and the path were chosen on the coarser k-mesh. In choosing the deepest minimum, one more within 0.15 eV of the lowest was also compared on the finer one.", "lab_check": "The barriers are unchecked, as we found no measured one for a metal's passage through a known opening. Against related measurements, mostly on supported sheets or bulk crystals, r²SCAN+rVV10 missed two of our marks. Taking a top under the free atom's energy plus 0.3 eV as passable, it gave 4 of 5 reported outcomes (3 of them inferred with DFT's help), but not the only one that was blocked, Au at bilayer silica. For K on graphene it gave a binding 46% (0.46 eV) stronger, and a height just over 7% lower, than those on graphite, against marks of 25% and 7%. It met our marks on 6 bond lengths in graphene's holes (1.2% off on average; 4 are EXAFS fits of N-doped carbon powders) and on adatoms' sites and magnetism (5 of 6 right, but not Co's site).", "known_errors": "The search can miss a lower path or minimum. A second one, with other random starts and twice the effort, moved 5 of 58 random cases' barriers by over 0.1 eV: one down by 0.4 eV (53%), and four up by 8 to 14%. Another learned potential led DFT to a barrier over 0.1 eV lower in 2 of 27 (by 4 to 5%), and to such a deeper minimum in 1 of 28 (by 7% of its binding). Cells about twice as large moved 10 barriers by 0.05 eV on average (1.5% of their mean, but 45% of the smallest), and their binding energies by up to 7%, though the cases that depend most on the k-mesh weren't among them. In 4 cases VASP, on the same structures, differed by up to 0.02 eV in the barrier (at most 8%) and up to 0.13 eV in the binding energy (29% of that one).", "definitions": "A minimum counts if the guest has pulled none of the sheet's atoms from its place and lies within 3.5 Å of the defect's axis, or else only where no other was found. A landing is the lowest such one that an atom dropped from that side relaxed into, which can lie within the sheet, or at which the proposed paths stopped at over 2.0 Å from the middle on that side, if the way from there has the same top. A barrier is the path's top over that landing, so it leaves out the energy to get away again afterwards. The binding energy is the free atom's and the empty sheet's, less that of the deepest minimum that counts, which needn't lie on the path. A height is over the sheet's middle plane, as that lies about the atom. The solid metal is fcc Sr. An atom is out of its place if it has lost over half of its bonds or, except at a landing, if the guest has taken its site. Such exchanges weren't searched for, and can lie much deeper.", "empty_sheet": {"cell": "Sn16S31", "unstrained_lattice_constant_A": 3.655, "faces_are_alike": false, "widest_straight_channel_radius_to_the_nuclei_A": 1.97, "cell_moment_muB": {"r²SCAN+rVV10": 0.0, "HSE06+rVV10": 0.0, "rev-vdW-DF2": 0.0, "RPBE": 0.0}, "highest_filled_and_lowest_empty_level_from_the_upper_vacuum_eV": {"r²SCAN+rVV10": [-6.21, -5.1], "HSE06+rVV10": [-6.47, -4.92]}, "about": "This is the lowest form that was found from starts near the plain cut. One whose atoms have hopped to other sites could be lower.", "largest_move_as_the_opening_relaxed_A": 0.54}, "free_atom_moment_muB": {"r²SCAN+rVV10": 0.0, "HSE06+rVV10": 0.0, "rev-vdW-DF2": 0.0, "RPBE": 0.0}, "outcome": "A trap lies on the path, out of which the atom has to climb about 1.8 eV in r²SCAN+rVV10, more than the barrier from above. The highest hop stays outside the sheet, on one face, so the crossing itself is easier than the barrier.", "energies": {"barrier_from_above_eV": {"r²SCAN+rVV10": 1.13, "HSE06+rVV10": 1.16, "rev-vdW-DF2": 0.86, "RPBE": 0.78}, "barrier_from_below_eV": {"r²SCAN+rVV10": 1.47, "HSE06+rVV10": 1.51, "rev-vdW-DF2": 1.26, "RPBE": 1.14}, "binding_energy_eV": {"r²SCAN+rVV10": 4.78, "HSE06+rVV10": 4.56, "rev-vdW-DF2": 4.42, "RPBE": 3.84}, "top_over_the_free_atom_eV": {"r²SCAN+rVV10": -3.31, "HSE06+rVV10": -3.05, "rev-vdW-DF2": -3.16, "RPBE": -2.71}, "deepest_minimum_over_the_solid_metal_eV": {"r²SCAN+rVV10": -2.8}, "top_over_the_solid_metal_eV": {"r²SCAN+rVV10": -1.33}, "deepest_minimum_over_an_adatom_on_the_perfect_sheet_eV": {"r²SCAN+rVV10": -0.77, "HSE06+rVV10": -0.81, "rev-vdW-DF2": -0.75, "RPBE": -0.53}, "top_over_an_adatom_on_the_perfect_sheet_eV": {"r²SCAN+rVV10": 0.7, "HSE06+rVV10": 0.7, "rev-vdW-DF2": 0.51, "RPBE": 0.61}}, "landing_from_above": {"height_A": 2.74, "nearest_neighbours_A": {"S": [2.82, 2.99], "Sn": [3.12]}, "guest_hirshfeld_moment_muB": 0.0, "guest_bader_charge_e": 1.53, "sheet_bonds_opened": ["S–Sn from 2.70 to 3.28 Å", "S–Sn from 2.58 to 3.16 Å"], "sheet_bonds_made": ["S–Sn from 2.90 to 2.50 Å"], "largest_move_of_a_sheet_atom_A": 1.12, "cell_moment_muB": {"r²SCAN+rVV10": 0.0, "HSE06+rVV10": 0.0, "rev-vdW-DF2": 0.0, "RPBE": 0.0}, "highest_filled_and_lowest_empty_level_from_the_upper_vacuum_eV": {"r²SCAN+rVV10": [-5.12, -4.17], "HSE06+rVV10": [-5.34, -4.01]}}, "landing_from_below": {"height_A": -3.41, "nearest_neighbours_A": {"S": [2.71, 2.79, 2.81]}, "guest_hirshfeld_moment_muB": 0.0, "guest_bader_charge_e": 1.57, "largest_move_of_a_sheet_atom_A": 0.75, "cell_moment_muB": {"r²SCAN+rVV10": 0.0, "HSE06+rVV10": 0.0, "rev-vdW-DF2": 0.0, "RPBE": 0.0}, "highest_filled_and_lowest_empty_level_from_the_upper_vacuum_eV": {"r²SCAN+rVV10": [-5.83, -5.07], "HSE06+rVV10": [-6.03, -4.9]}}, "top_of_the_path": {"height_A": -3.41, "nearest_neighbours_A": {"S": [2.73, 2.77, 2.78]}, "guest_hirshfeld_moment_muB": 0.0, "guest_bader_charge_e": 1.57, "sheet_bonds_opened": ["S–Sn from 2.54 to 4.48 Å", "S–Sn from 2.57 to 3.18 Å"], "largest_move_of_a_sheet_atom_A": 1.99, "cell_moment_muB": {"r²SCAN+rVV10": 0.0, "HSE06+rVV10": 0.0, "rev-vdW-DF2": 0.0, "RPBE": 0.0}, "highest_filled_and_lowest_empty_level_from_the_upper_vacuum_eV": {"r²SCAN+rVV10": [-6.28, -5.2], "HSE06+rVV10": [-6.52, -5.04]}, "energy_of_bending_the_sheet_alone_eV": 3.23}, "lower_minimum_with_an_atom_of_the_sheet_out_of_its_place": {"under_the_deepest_that_counts_eV": 0.46, "height_A": 0.67, "from_the_axis_A": 1.77, "nearest_neighbours_A": {"S": [2.82, 2.82, 3.0, 3.05, 3.12], "Sn": [3.32]}, "sheet_bonds_opened": ["S–Sn from 2.54 to 5.27 Å", "S–Sn from 2.57 to 5.16 Å"]}, "path": {"about": "From above to below, in r²SCAN+rVV10, without the finer mesh. Energies count from the landing from above, and the images' include the smearing's entropy.", "steps": [{"minimum_eV": 0.0, "height_A": 2.74, "nearest_neighbours_A": {"S": [2.82, 2.99], "Sn": [3.12]}}, {"hop": "climbed", "top_eV": 0.66, "images_height_A": [2.74, 2.6, 2.31, 2.13, 2.13, 2.13], "images_eV": [0.0, 0.28, 0.12, 0.62, 0.66, 0.42], "images_cell_moment_muB": [0, 0, 0, 0, 0, 0], "its_dips_relaxed": [{"minimum_eV": 0.11, "height_A": 2.21, "nearest_neighbours_A": {"S": [2.81, 3.04, 3.07], "Sn": [3.15]}}]}, {"minimum_eV": 0.42, "height_A": 2.13, "nearest_neighbours_A": {"S": [2.92, 2.96, 3.02, 3.05]}}, {"hop": "climbed", "top_eV": 0.69, "images_height_A": [2.13, 2.09, 1.79, 1.73, 1.6, 1.09, 0.66], "images_eV": [0.42, 0.69, 0.38, -0.24, -0.4, -0.6, -0.8], "images_cell_moment_muB": [0, 0, 0, 0, 0, 0, 0]}, {"minimum_eV": -0.8, "height_A": 0.66, "nearest_neighbours_A": {"S": [2.82, 2.83, 3.01, 3.05, 3.12], "Sn": [3.32]}}, {"hop": "climbed", "top_eV": 0.89, "images_height_A": [0.66, 0.26, 0.01, -0.75, -1.61, -2.16, -3.32, -3.68, -3.49], "images_eV": [-0.8, -0.34, 0.0, 0.18, 0.42, 0.61, 0.89, 0.78, 0.46], "images_cell_moment_muB": [0, 0, 0, 0, 0, 0, 0, 0, 0]}, {"minimum_eV": 0.46, "height_A": -3.49, "nearest_neighbours_A": {"S": [2.75, 2.76, 2.81]}}, {"hop": "climbed", "images_height_A": [-3.49, -3.41, -3.43, -3.45, -3.45, -3.41], "images_eV": [0.46, 0.99, 0.93, 0.26, -0.19, -0.35], "images_cell_moment_muB": [0, 0, 0, 0, 0, 0]}, {"minimum_eV": -0.35, "height_A": -3.41, "nearest_neighbours_A": {"S": [2.71, 2.79, 2.81]}}], "crosses_this_far_from_the_axis_A": 1.7, "higher_paths_tops_eV": [1.34, 2.03]}, "structures": {"about": "Cartesian positions in Å, from r²SCAN+rVV10, of the guest and of 24 of the sheet's atoms about its way.", "cell": [[14.62, 0.0, 0.0], [-7.31, 12.662, 0.0], [0.0, 0.0, 17.0]], "empty": ["Sn -1.66 0.96 0.51", "S -1.89 -1.12 -1.50", "Sn -3.61 4.19 0.14", "S -1.78 3.39 1.67", "S -3.45 1.99 -1.14", "Sn -0.08 -2.30 -0.35", "S 1.70 -3.05 1.30", "S 0.00 -4.39 -1.63", "Sn 1.95 1.22 -0.35", "S 3.49 0.05 1.30", "S 1.73 -1.00 -1.58", "Sn -0.02 4.22 0.03", "S 1.86 3.09 1.40", "S 0.03 2.20 -1.50", "S -1.86 5.27 -1.41", "Sn 3.62 -2.09 -0.10", "S 3.81 2.20 -1.63", "S 1.82 5.29 -1.45", "Sn -5.43 1.03 0.14", "S -3.83 -0.15 1.67", "S -5.50 -1.03 -1.41", "S -5.50 3.18 1.57", "Sn -3.67 -2.10 0.03", "S -1.75 -3.16 1.40"], "landing_from_above": ["Sr -1.25 0.41 2.42", "Sn -1.68 1.03 -0.61", "S -1.90 -1.24 -1.88", "Sn -3.61 4.19 0.11", "S -1.77 3.24 1.60", "S -3.74 2.17 -1.51", "Sn 0.00 -2.28 -0.55", "S 1.72 -3.13 1.31", "S -0.01 -4.46 -1.65", "Sn 1.64 1.01 0.27", "S 3.71 -0.14 1.59", "S 1.85 -1.09 -1.58", "Sn 0.02 4.23 0.08", "S 1.82 3.35 1.66", "S 0.13 2.39 -1.66", "S -1.83 5.28 -1.36", "Sn 3.64 -2.11 0.00", "S 3.51 2.03 -1.23", "S 1.87 5.31 -1.36", "Sn -5.52 1.06 0.01", "S -3.89 -0.09 1.55", "S -5.51 -1.05 -1.46", "S -5.49 3.16 1.52", "Sn -3.63 -2.04 -0.05", "S -1.57 -2.64 1.35"], "landing_from_below": ["Sr -1.72 1.19 -3.16", "Sn -1.64 1.02 0.47", "S -1.87 -1.27 -1.79", "Sn -3.63 4.26 0.13", "S -1.81 3.34 1.62", "S -3.58 2.08 -1.26", "Sn 0.03 -2.32 -0.52", "S 1.71 -3.11 1.27", "S 0.01 -4.47 -1.71", "Sn 1.72 1.03 0.33", "S 3.78 -0.17 1.58", "S 1.82 -1.09 -1.62", "Sn 0.02 4.29 0.07", "S 1.82 3.41 1.62", "S 0.11 2.34 -1.52", "S -1.84 5.27 -1.42", "Sn 3.63 -2.08 -0.07", "S 3.56 2.06 -1.26", "S 1.84 5.31 -1.43", "Sn -5.51 1.02 0.10", "S -3.79 -0.16 1.54", "S -5.51 -1.01 -1.50", "S -5.47 3.16 1.52", "Sn -3.68 -2.10 -0.10", "S -1.69 -3.03 1.21"], "top_of_the_path": ["Sr -2.03 1.81 -3.19", "Sn -1.68 0.85 0.49", "S -2.35 -0.69 -2.02", "Sn -3.64 4.23 0.40", "S -1.70 3.25 1.70", "S -3.59 2.08 -0.96", "Sn -0.30 -2.30 -2.33", "S 1.84 -3.20 1.50", "S 0.18 -4.83 -1.76", "Sn 1.97 1.14 -0.27", "S 3.47 0.04 1.48", "S 1.81 -1.00 -1.49", "Sn -0.01 4.25 0.07", "S 1.82 3.07 1.39", "S 0.20 2.30 -1.62", "S -1.88 5.21 -1.33", "Sn 3.56 -2.17 0.13", "S 3.83 2.15 -1.50", "S 1.82 5.28 -1.44", "Sn -5.55 1.02 0.38", "S -3.77 -0.20 1.63", "S -5.63 -0.97 -1.34", "S -5.54 3.16 1.79", "Sn -3.68 -2.09 -0.19", "S -1.45 -2.81 0.59"]}, "run_times": ["relaxation with r²SCAN+rVV10 in our DFT code (3 atoms): 7 s on 8 vCPUs (AMD EPYC).", "starting structures, relaxed by the learned potential PET-MAD-S 1.6 (47 atoms): 28 s on 4 vCPUs (AMD EPYC).", "r²SCAN+rVV10 relaxations in our DFT code, with searches for lower electronic states, 32 runs (47 to 48 atoms): 24 to 136 s each on 16 vCPUs (AMD EPYC, AMD EPYC 9755, Intel Xeon).", "a search for resting places and paths, by the learned potential PET-MAD-S 1.6 (48 atoms): 1,001 s on 8 vCPUs (AMD EPYC).", "r²SCAN+rVV10 climbing elastic band in our DFT code, with a search for lower electronic states at its top, 8 runs (48 atoms): 193 to 721 s each on 16 vCPUs (AMD EPYC, AMD EPYC 9755, Intel Xeon).", "single points in our DFT code, with searches for lower electronic states, by r²SCAN+rVV10, rev-vdW-DF2, RPBE, 6 runs (1 to 48 atoms): 48 to 232 s each on 16 vCPUs (AMD EPYC, AMD EPYC 9755, Intel Xeon).", "HSE06+rVV10 single point in our DFT code, started from r²SCAN+rVV10's, with searches for lower electronic states, 3 runs (48 atoms): 17 to 24 s each on one H100.", "single points in our DFT code, with searches for lower electronic states, by r²SCAN+rVV10 (47 atoms): 343 s on 16 vCPUs (Intel Xeon).", "HSE06+rVV10 single point in our DFT code, started from r²SCAN+rVV10's, with searches for lower electronic states, 2 runs (1 to 47 atoms): 14 to 17 s each on one H200.", "r²SCAN+rVV10 relaxation of the solid metal in our DFT code (1 atoms): 120 s on 8 vCPUs (AMD EPYC)."]}